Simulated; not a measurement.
{"formula": "Zr2Rh2In3", "space_group": "C2/m", "property": "Bader charges", "method": {"name": "r²SCAN, with Bader's analysis of the density", "program": "our DFT code", "known_error": "In our tests on over 100 crystals, our DFT code's and VASP's mean charges of an element differed by 0.01 e in the median, and by about 0.3 e at most, in perchlorates, where our DFT code's match a calculation with all the electrons."}, "notes": ["Sites are numbered by element in the order of the structure's list, and are given only where an element's atoms differ by 0.05 e or more.", "A Bader charge is not an oxidation state: in a salt it's usually smaller, and in an alloy it also counts how the atoms share the space.", "Our own script averages the atoms' charges, and gives any maximum of the density on a bond between two like atoms of a non-metal or metalloid to those atoms.", "Electrons between the atoms, as in an electride, count as an atom's unless the density has a maximum there."], "values": {"mean_charges_e": {"Zr": 1.55, "Rh": -1.49, "In": -0.04}, "charges_of_unlike_sites_e": {"In1": 0.15, "In2": -0.14}, "mean_basin_volumes_Å3": {"Zr": 15.7, "Rh": 22.4, "In": 21.0}}, "structure": {"cell": {"a": 9.932, "b": 4.245, "c": 7.087, "beta": 111.27}, "sites": [["Zr", "4i", 0.3444, 0, 0.2001], ["Rh", "4i", 0.3419, 0, 0.8168], ["In", "2a", 0, 0, 0], ["In", "4i", 0.1241, 0, 0.4451]], "relaxed_in": "r²SCAN", "starting_structure": "a calculated one from the Alexandria database"}, "ground_state": {"method": "r²SCAN", "program": "our DFT code", "energy_above_hull_meV_per_atom": 76, "magnetic_order": "none"}, "run_times": {"this_property": ["Our DFT code, r²SCAN single point with Bader charges (7 atoms, 756 k-points): 16 s on 16 vCPUs (Intel Xeon)."]}}